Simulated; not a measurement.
{"material": "amorphous Sc₀.₉Al₀.₁O₁.₅ on Si", "family": "amorphous insulators on silicon, germanium and other cubic channels", "design": {"channel": "Si", "host": "Sc", "guest": "Al", "share": 0.1, "nitrogen": 0}, "what": "one periodic stack of amorphous Sc₀.₉Al₀.₁O₁.₅ and Si(001), with two interfaces", "formula": "Al5Sc43O88Si88", "method": "A stack is periodic, with two abrupt interfaces on Si(001), and has no native oxide, interlayer, hydrogen or fixed charge. The insulator has just enough extra anions to take the electrons of the faces' cut bonds. The insulator was melted and quenched between the faces by the learned potential PET-MAD, with every mass set to 25 u, under restraints that keep the channel whole, its back bonds free of anions, the anions apart and the film unpolarised. Then r²SCAN relaxed it for up to about eight steps at one k-point, with the channel's inner planes held, and lined up the two sides by the potentials at their atoms. The insulator's edges are medians over 6 cells of the glass alone, which PET-MAD quenched and r²SCAN relaxed. They are from PBE0 with 1/ε∞ of exact exchange, in one snapshot of PET-MAD's zero-point and 300 K vibrations. The channel's edges are HSE06's at r²SCAN's lattice, with the valence edge raised as spin–orbit coupling raises r²SCAN's. The code is our DFT code, but for the channel's lattice and spin–orbit shift and the glass's ε∞, which are VASP's.", "check_against_measurements": {"summary": "This method failed its check, against internal photoemission from one group on 12 channels and photoemission from seven groups on silicon. Between channels, a change in the insulator's conduction edge over the channel's valence edge was 0.68 eV off (root mean square), where 0.5 was allowed and predicting no change gives 0.70. A change of insulator was 0.69 eV off for electrons, against 0.64, and 0.87 for holes, against 0.92. Without silica, both were about twice as far off as predicting no change. Against internal photoemission, the conduction edges of insulators other than silica lay 0.5 eV too low on silicon, on average, and 0.5 eV too high on germanium. Barriers for holes were 0.7 eV too high on average, and Al₂O₃'s and HfO₂'s on silicon 0.9 to 2.3 eV too high. Nine of the alloy channels weren't compared, SiGe among them. The channel's gap, which the barrier for electrons subtracts, is unchecked, as are the density, the permittivity and the bonds.", "properties": {}}, "caveats": ["The potential feels no long-range field, and it sets where the ions near the interface end up, and so the interface's dipole. Melting eight pairs again in r²SCAN moved their mean barriers by up to 0.7 eV, and the standard errors leave that out.", "A stack has a gap if r²SCAN gives it over 0.3 eV at its one k-point. The others are averaged in, and the mean is unsound if they are the majority.", "By our own rule, a cell is partly crystallised if its cations' strongest Bragg peak is over half a perfect crystal's. Glassy ones have 0.15 to 0.4 of it, and some lie between.", "The hybrid's gaps of these glasses can miss those of real films by about 2 eV either way. Silica's is 9.9 eV against a measured 8.9 (Afanas'ev and Stesmans, 2000)."], "against_photoemission": "This very pair wasn't compared. In the check's Sc₂O₃ on Si, the insulator's conduction edge over the channel's valence edge is 0.33 eV below one group's measured value, and the barrier for holes is 0.51 eV above what follows from that group's gap of the insulator. This design may miss by another amount.", "this_stack": {"electron_barrier_ev": 1.716, "hole_barrier_ev": 3.126, "r2scan_gap_at_one_k_point_ev": 1.134}, "mean_of_all_stacks": {"electron_barrier_ev": 1.549, "hole_barrier_ev": 3.294, "percent_with_a_gap": 100.0}, "partly_crystallised": false, "strongest_bragg_peak_of_the_cations": 0.337, "mean_atom_of_the_channel_faces": {"bonds_to_insulator_anions": 2.0, "bonds_to_insulator_cations": 0.0, "bonds_along_the_face": 0.0, "share_with_under_four_bonds": 0.0}, "largest_force_left_ev_angstrom": 0.153, "quench_ps": 13.8, "structure_from_learned_potential": {"lattice_angstrom": [[10.88, 0.0, 0.0], [0.0, 10.88, 0.0], [0.0, 0.0, 30.773]], "sites_fractional": [["Si", 0.9765, 0.9833, 0.4486], ["Si", 0.2637, 0.2883, 0.4392], ["Si", 0.9933, 0.5018, 0.4366], ["Si", 0.2677, 0.7941, 0.4521], ["Si", 0.4815, 0.0025, 0.4483], ["Si", 0.7791, 0.2939, 0.4448], ["Si", 0.4747, 0.4897, 0.4453], ["Si", 0.7688, 0.7755, 0.4423], ["Si", 0.1268, 0.387, 0.393], ["Si", 0.3755, 0.1363, 0.4001], ["Si", 0.1258, 0.8858, 0.4024], ["Si", 0.3703, 0.6408, 0.4042], ["Si", 0.6251, 0.3865, 0.4008], ["Si", 0.8778, 0.1343, 0.4033], ["Si", 0.6233, 0.8885, 0.4019], ["Si", 0.8719, 0.6353, 0.3959], ["Si", 0.0021, 0.2499, 0.3542], ["Si", 0.2514, 0.0058, 0.3556], ["Si", 0.0069, 0.7557, 0.3547], ["Si", 0.2563, 0.5134, 0.3537], ["Si", 0.5056, 0.2535, 0.3552], ["Si", 0.7512, 0.0084, 0.3563], ["Si", 0.5021, 0.7552, 0.3569], ["Si", 0.7493, 0.5047, 0.3536], ["Si", 0.125, 0.125, 0.3093], ["Si", 0.375, 0.375, 0.3093], ["Si", 0.125, 0.625, 0.3093], ["Si", 0.375, 0.875, 0.3093], ["Si", 0.625, 0.125, 0.3093], ["Si", 0.875, 0.375, 0.3093], ["Si", 0.625, 0.625, 0.3093], ["Si", 0.875, 0.875, 0.3093], ["Si", 0.0, 0.0, 0.2652], ["Si", 0.25, 0.25, 0.2652], ["Si", 0.0, 0.5, 0.2652], ["Si", 0.25, 0.75, 0.2652], ["Si", 0.5, 0.0, 0.2652], ["Si", 0.75, 0.25, 0.2652], ["Si", 0.5, 0.5, 0.2652], ["Si", 0.75, 0.75, 0.2652], ["Si", 0.125, 0.375, 0.221], ["Si", 0.375, 0.125, 0.221], ["Si", 0.125, 0.875, 0.221], ["Si", 0.375, 0.625, 0.221], ["Si", 0.625, 0.375, 0.221], ["Si", 0.875, 0.125, 0.221], ["Si", 0.625, 0.875, 0.221], ["Si", 0.875, 0.625, 0.221], ["Si", 0.0, 0.25, 0.1768], ["Si", 0.25, 0.0, 0.1768], ["Si", 0.0, 0.75, 0.1768], ["Si", 0.25, 0.5, 0.1768], ["Si", 0.5, 0.25, 0.1768], ["Si", 0.75, 0.0, 0.1768], ["Si", 0.5, 0.75, 0.1768], ["Si", 0.75, 0.5, 0.1768], ["Si", 0.125, 0.125, 0.1326], ["Si", 0.375, 0.375, 0.1326], ["Si", 0.125, 0.625, 0.1326], ["Si", 0.375, 0.875, 0.1326], ["Si", 0.625, 0.125, 0.1326], ["Si", 0.875, 0.375, 0.1326], ["Si", 0.625, 0.625, 0.1326], ["Si", 0.875, 0.875, 0.1326], ["Si", 0.0014, 0.9952, 0.0871], ["Si", 0.2549, 0.2474, 0.0865], ["Si", 0.0036, 0.4929, 0.0889], ["Si", 0.2588, 0.743, 0.0886], ["Si", 0.5013, 0.9975, 0.0865], ["Si", 0.7569, 0.2441, 0.0854], ["Si", 0.5074, 0.4879, 0.0875], ["Si", 0.7514, 0.7519, 0.0876], ["Si", 0.1222, 0.3655, 0.0426], ["Si", 0.384, 0.1252, 0.0399], ["Si", 0.1332, 0.8673, 0.0454], ["Si", 0.376, 0.6053, 0.0446], ["Si", 0.632, 0.3653, 0.0389], ["Si", 0.878, 0.1129, 0.0388], ["Si", 0.6228, 0.8702, 0.0407], ["Si", 0.8827, 0.6228, 0.0467], ["Si", 0.0296, 0.2154, 0.9958], ["Si", 0.2409, 0.007, 0.0002], ["Si", 0.0319, 0.718, 0.0022], ["Si", 0.2316, 0.502, 0.9984], ["Si", 0.5308, 0.2205, 0.9905], ["Si", 0.7342, 0.0034, 0.9926], ["Si", 0.5153, 0.7123, 0.0016], ["Si", 0.7457, 0.5192, 0.0018], ["O", 0.5677, 0.4497, 0.8023], ["O", 0.3039, 0.7647, 0.8857], ["O", 0.2891, 0.3154, 0.5586], ["Sc", 0.4956, 0.9849, 0.7432], ["Sc", 0.7118, 0.1163, 0.7016], ["O", 0.4512, 0.7324, 0.9545], ["O", 0.2576, 0.9293, 0.8057], ["O", 0.2864, 0.655, 0.6572], ["O", 0.6177, 0.5307, 0.8927], ["O", 0.9, 0.0987, 0.8748], ["Sc", 0.3707, 0.4623, 0.8063], ["Sc", 0.6267, 0.6622, 0.5373], ["O", 0.7082, 0.709, 0.4827], ["O", 0.3685, 0.3843, 0.4615], ["Sc", 0.8877, 0.8942, 0.67], ["Sc", 0.3949, 0.7473, 0.7048], ["Sc", 0.2749, 0.7386, 0.8124], ["O", 0.5138, 0.8212, 0.5553], ["Sc", 0.3421, 0.0833, 0.8329], ["O", 0.5402, 0.0656, 0.6867], ["O", 0.391, 0.4555, 0.8735], ["O", 0.2287, 0.0515, 0.5387], ["O", 0.5849, 0.7759, 0.8886], ["O", 0.8744, 0.8756, 0.4572], ["Sc", 0.6668, 0.9107, 0.5901], ["Sc", 0.5865, 0.3712, 0.8618], ["Sc", 0.8707, 0.3747, 0.5315], ["O", 0.1874, 0.3899, 0.7189], ["O", 0.4751, 0.9729, 0.8564], ["O", 0.0105, 0.2433, 0.549], ["Sc", 0.3349, 0.3138, 0.9092], ["Sc", 0.4023, 0.4587, 0.54], ["Sc", 0.1217, 0.9034, 0.5583], ["O", 0.7701, 0.2831, 0.582], ["Sc", 0.3962, 0.9686, 0.5413], ["Sc", 0.4371, 0.8814, 0.9117], ["O", 0.0349, 0.6353, 0.7126], ["Sc", 0.7281, 0.6443, 0.9214], ["O", 0.5161, 0.5365, 0.4933], ["O", 0.6718, 0.2884, 0.7272], ["O", 0.2899, 0.9374, 0.9552], ["Al", 0.864, 0.6374, 0.8308], ["O", 0.4866, 0.0702, 0.5878], ["O", 0.0845, 0.8898, 0.6807], ["Sc", 0.8969, 0.6349, 0.5842], ["O", 0.0654, 0.9425, 0.8981], ["O", 0.0045, 0.964, 0.7734], ["Sc", 0.6096, 0.8486, 0.8292], ["O", 0.0763, 0.5803, 0.4693], ["O", 0.2756, 0.4295, 0.9557], ["O", 0.2403, 0.5537, 0.5503], ["O", 0.4949, 0.5756, 0.5797], ["O", 0.9083, 0.2111, 0.778], ["O", 0.7813, 0.9395, 0.948], ["O", 0.2237, 0.3888, 0.6354], ["Sc", 0.0543, 0.546, 0.7691], ["O", 0.7463, 0.047, 0.5565], ["O", 0.0256, 0.0246, 0.4966], ["O", 0.0428, 0.7341, 0.5606], ["Sc", 0.1087, 0.0736, 0.6556], ["Sc", 0.182, 0.9179, 0.7444], ["O", 0.7496, 0.7557, 0.5759], ["Sc", 0.809, 0.3791, 0.7686], ["O", 0.8201, 0.7879, 0.7179], ["Sc", 0.3003, 0.2276, 0.7195], ["O", 0.717, 0.5374, 0.7343], ["O", 0.9981, 0.7812, 0.9564], ["O", 0.656, 0.0682, 0.7658], ["Sc", 0.8544, 0.5998, 0.6924], ["O", 0.6402, 0.6297, 0.988], ["Sc", 0.455, 0.6247, 0.888], ["O", 0.1363, 0.1067, 0.9821], ["O", 0.4428, 0.3502, 0.6675], ["O", 0.2302, 0.1765, 0.8801], ["O", 0.3943, 0.1213, 0.7688], ["O", 0.5184, 0.065, 0.4955], ["O", 0.4394, 0.6503, 0.821], ["O", 0.8088, 0.5074, 0.9549], ["Sc", 0.8717, 0.8379, 0.7764], ["O", 0.1444, 0.6231, 0.9853], ["O", 0.4836, 0.2648, 0.9429], ["Sc", 0.4135, 0.9879, 0.6461], ["Sc", 0.0604, 0.1313, 0.9034], ["Sc", 0.8025, 0.1179, 0.8208], ["Al", 0.9889, 0.1057, 0.7465], ["Sc", 0.8791, 0.9113, 0.8935], ["O", 0.733, 0.2632, 0.4942], ["O", 0.7013, 0.4739, 0.6461], ["O", 0.9124, 0.7252, 0.6427], ["O", 0.7025, 0.2692, 0.8247], ["O", 0.0188, 0.9982, 0.6021], ["O", 0.535, 0.3317, 0.5738], ["Sc", 0.8863, 0.1337, 0.5938], ["Sc", 0.137, 0.4106, 0.5778], ["O", 0.8998, 0.4902, 0.8107], ["O", 0.5304, 0.811, 0.7625], ["O", 0.4697, 0.5766, 0.7169], ["O", 0.452, 0.248, 0.8415], ["O", 0.998, 0.504, 0.544], ["Sc", 0.1601, 0.8186, 0.9262], ["Sc", 0.3749, 0.2646, 0.6124], ["O", 0.2088, 0.7668, 0.5], ["O", 0.377, 0.8987, 0.4664], ["O", 0.1397, 0.1214, 0.7248], ["O", 0.2862, 0.8761, 0.5921], ["Sc", 0.3984, 0.7231, 0.6007], ["Al", 0.1178, 0.6318, 0.5218], ["Sc", 0.5448, 0.2472, 0.7804], ["O", 0.7779, 0.9279, 0.8323], ["O", 0.0035, 0.2214, 0.6426], ["Sc", 0.5897, 0.6233, 0.7713], ["O", 0.2095, 0.5534, 0.8048], ["O", 0.3429, 0.9325, 0.7065], ["O", 0.9832, 0.7094, 0.8002], ["Al", 0.1163, 0.1512, 0.5173], ["O", 0.8583, 0.709, 0.8824], ["O", 0.7575, 1.0, 0.6406], ["Sc", 0.5953, 0.4357, 0.6955], ["Sc", 0.6263, 0.174, 0.5423], ["Sc", 0.0979, 0.7026, 0.6594], ["O", 0.9305, 0.4302, 0.7224], ["O", 0.0112, 0.5181, 0.6314], ["Sc", 0.3174, 0.4796, 0.6839], ["O", 0.8924, 0.0651, 0.7034], ["O", 0.7506, 0.5125, 0.5564], ["O", 0.1747, 0.2376, 0.476], ["O", 0.6288, 0.1082, 0.9806], ["O", 0.9959, 0.2528, 0.9469], ["Al", 0.6692, 0.4154, 0.5938], ["O", 0.7273, 0.7028, 0.8069], ["O", 0.2877, 0.1353, 0.6524], ["Sc", 0.048, 0.3802, 0.6728], ["O", 0.4867, 0.8143, 0.6479], ["O", 0.4009, 0.3497, 0.7542], ["O", 0.2497, 0.744, 0.7478], ["O", 0.8918, 0.3983, 0.4605]]}, "structure_after_r2scan": {"lattice_angstrom": [[10.88, 0.0, 0.0], [0.0, 10.88, 0.0], [0.0, 0.0, 30.773]], "sites_fractional": [["Si", 0.9735, 0.9806, 0.4482], ["Si", 0.2597, 0.284, 0.4387], ["Si", 0.9904, 0.4976, 0.4363], ["Si", 0.2628, 0.79, 0.4512], ["Si", 0.4767, 0.9978, 0.4475], ["Si", 0.7773, 0.2907, 0.4441], ["Si", 0.4714, 0.4856, 0.4443], ["Si", 0.7659, 0.7731, 0.4423], ["Si", 0.1245, 0.3846, 0.3928], ["Si", 0.3727, 0.1334, 0.4001], ["Si", 0.1226, 0.8838, 0.4022], ["Si", 0.3678, 0.6379, 0.4042], ["Si", 0.6233, 0.3843, 0.4007], ["Si", 0.876, 0.1323, 0.4031], ["Si", 0.621, 0.8863, 0.4022], ["Si", 0.8699, 0.6334, 0.3964], ["Si", 0.0005, 0.2481, 0.3538], ["Si", 0.2496, 0.0034, 0.3552], ["Si", 0.0047, 0.7532, 0.3545], ["Si", 0.2545, 0.5111, 0.3534], ["Si", 0.5038, 0.2514, 0.3549], ["Si", 0.7497, 0.0061, 0.356], ["Si", 0.5004, 0.7535, 0.3566], ["Si", 0.7486, 0.5034, 0.3535], ["Si", 0.125, 0.125, 0.3093], ["Si", 0.375, 0.375, 0.3093], ["Si", 0.125, 0.625, 0.3093], ["Si", 0.375, 0.875, 0.3093], ["Si", 0.625, 0.125, 0.3093], ["Si", 0.875, 0.375, 0.3093], ["Si", 0.625, 0.625, 0.3093], ["Si", 0.875, 0.875, 0.3093], ["Si", 0.0, 0.0, 0.2652], ["Si", 0.25, 0.25, 0.2652], ["Si", 0.0, 0.5, 0.2652], ["Si", 0.25, 0.75, 0.2652], ["Si", 0.5, 0.0, 0.2652], ["Si", 0.75, 0.25, 0.2652], ["Si", 0.5, 0.5, 0.2652], ["Si", 0.75, 0.75, 0.2652], ["Si", 0.125, 0.375, 0.221], ["Si", 0.375, 0.125, 0.221], ["Si", 0.125, 0.875, 0.221], ["Si", 0.375, 0.625, 0.221], ["Si", 0.625, 0.375, 0.221], ["Si", 0.875, 0.125, 0.221], ["Si", 0.625, 0.875, 0.221], ["Si", 0.875, 0.625, 0.221], ["Si", 0.0, 0.25, 0.1768], ["Si", 0.25, 0.0, 0.1768], ["Si", 0.0, 0.75, 0.1768], ["Si", 0.25, 0.5, 0.1768], ["Si", 0.5, 0.25, 0.1768], ["Si", 0.75, 0.0, 0.1768], ["Si", 0.5, 0.75, 0.1768], ["Si", 0.75, 0.5, 0.1768], ["Si", 0.125, 0.125, 0.1326], ["Si", 0.375, 0.375, 0.1326], ["Si", 0.125, 0.625, 0.1326], ["Si", 0.375, 0.875, 0.1326], ["Si", 0.625, 0.125, 0.1326], ["Si", 0.875, 0.375, 0.1326], ["Si", 0.625, 0.625, 0.1326], ["Si", 0.875, 0.875, 0.1326], ["Si", 0.9998, 0.9965, 0.0869], ["Si", 0.2538, 0.2483, 0.0861], ["Si", 0.0034, 0.4927, 0.0887], ["Si", 0.2555, 0.7449, 0.0885], ["Si", 0.501, 0.9971, 0.0868], ["Si", 0.7552, 0.2444, 0.085], ["Si", 0.5055, 0.4884, 0.0876], ["Si", 0.75, 0.7519, 0.0875], ["Si", 0.1215, 0.3667, 0.0412], ["Si", 0.3799, 0.1214, 0.04], ["Si", 0.1267, 0.8658, 0.0445], ["Si", 0.3726, 0.6068, 0.0454], ["Si", 0.6259, 0.3633, 0.0386], ["Si", 0.875, 0.1121, 0.0378], ["Si", 0.62, 0.8695, 0.0403], ["Si", 0.8776, 0.6195, 0.0468], ["Si", 0.0277, 0.2146, 0.9954], ["Si", 0.2373, 0.0031, 0.9996], ["Si", 0.0207, 0.7177, 0.0017], ["Si", 0.2288, 0.509, 0.9979], ["Si", 0.524, 0.2165, 0.9909], ["Si", 0.7285, 0.0023, 0.9921], ["Si", 0.5121, 0.7101, 0.002], ["Si", 0.7405, 0.5159, 0.0019], ["O", 0.5496, 0.4321, 0.8014], ["O", 0.2933, 0.7514, 0.8862], ["O", 0.2853, 0.3095, 0.5585], ["Sc", 0.4698, 0.9663, 0.7457], ["Sc", 0.6937, 0.0948, 0.7069], ["O", 0.4441, 0.7234, 0.955], ["O", 0.2597, 0.9118, 0.8035], ["O", 0.2728, 0.6334, 0.6565], ["O", 0.6009, 0.5147, 0.8931], ["O", 0.8935, 0.0835, 0.8761], ["Sc", 0.3545, 0.4464, 0.8049], ["Sc", 0.62, 0.6534, 0.5364], ["O", 0.7056, 0.705, 0.4828], ["O", 0.3653, 0.3803, 0.4606], ["Sc", 0.871, 0.8678, 0.6717], ["Sc", 0.3789, 0.7273, 0.7032], ["Sc", 0.2652, 0.7224, 0.8128], ["O", 0.5064, 0.8095, 0.5548], ["Sc", 0.3307, 0.0722, 0.8342], ["O", 0.5313, 0.0348, 0.6882], ["O", 0.3787, 0.4355, 0.8718], ["O", 0.2278, 0.0463, 0.5386], ["O", 0.5706, 0.7585, 0.887], ["O", 0.8721, 0.8727, 0.4578], ["Sc", 0.657, 0.9019, 0.589], ["Sc", 0.5709, 0.3559, 0.8614], ["Sc", 0.8702, 0.3625, 0.5319], ["O", 0.1691, 0.3647, 0.7186], ["O", 0.4656, 0.9612, 0.857], ["O", 0.0145, 0.2425, 0.5507], ["Sc", 0.3171, 0.3079, 0.9121], ["Sc", 0.3991, 0.4484, 0.5391], ["Sc", 0.1173, 0.8952, 0.5544], ["O", 0.7668, 0.2704, 0.5818], ["Sc", 0.392, 0.9589, 0.5409], ["Sc", 0.4306, 0.868, 0.9116], ["O", 0.0246, 0.6131, 0.7109], ["Sc", 0.714, 0.6313, 0.9202], ["O", 0.5128, 0.5307, 0.4926], ["O", 0.6568, 0.2702, 0.7268], ["O", 0.2859, 0.9329, 0.9545], ["Al", 0.85, 0.6258, 0.8295], ["O", 0.4826, 0.0553, 0.5888], ["O", 0.064, 0.8711, 0.6787], ["Sc", 0.8874, 0.6251, 0.5822], ["O", 0.0633, 0.9308, 0.8991], ["O", 0.0056, 0.9423, 0.7778], ["Sc", 0.6, 0.8381, 0.8289], ["O", 0.0742, 0.5737, 0.4696], ["O", 0.2752, 0.4446, 0.9536], ["O", 0.238, 0.5501, 0.5513], ["O", 0.4889, 0.5653, 0.5785], ["O", 0.8937, 0.1907, 0.7775], ["O", 0.7719, 0.9351, 0.9474], ["O", 0.2095, 0.3625, 0.6362], ["Sc", 0.0383, 0.5334, 0.7691], ["O", 0.7372, 0.0351, 0.5557], ["O", 0.0248, 0.0218, 0.4962], ["O", 0.0392, 0.7248, 0.5616], ["Sc", 0.1033, 0.0484, 0.6533], ["Sc", 0.1692, 0.8973, 0.7451], ["O", 0.7425, 0.7476, 0.5752], ["Sc", 0.7949, 0.3619, 0.7689], ["O", 0.8059, 0.7552, 0.718], ["Sc", 0.2766, 0.2054, 0.7202], ["O", 0.7022, 0.5166, 0.7355], ["O", 0.9828, 0.7749, 0.9549], ["O", 0.6246, 0.0565, 0.7695], ["Sc", 0.838, 0.5774, 0.6925], ["O", 0.6366, 0.6278, 0.9878], ["Sc", 0.4381, 0.607, 0.8892], ["O", 0.134, 0.1044, 0.9811], ["O", 0.437, 0.3433, 0.6631], ["O", 0.2196, 0.1688, 0.8803], ["O", 0.3708, 0.1097, 0.7684], ["O", 0.5136, 0.0586, 0.4952], ["O", 0.4238, 0.6294, 0.8211], ["O", 0.7997, 0.5006, 0.9544], ["Sc", 0.8579, 0.8288, 0.7746], ["O", 0.1397, 0.6295, 0.9838], ["O", 0.469, 0.2589, 0.9436], ["Sc", 0.4038, 0.9692, 0.646], ["Sc", 0.0537, 0.1195, 0.9049], ["Sc", 0.7905, 0.1063, 0.8238], ["Al", 0.9724, 0.0774, 0.7487], ["Sc", 0.8769, 0.8955, 0.8953], ["O", 0.7328, 0.2559, 0.4936], ["O", 0.6955, 0.4602, 0.6467], ["O", 0.897, 0.7015, 0.6425], ["O", 0.6909, 0.2583, 0.8245], ["O", 0.0174, 0.9916, 0.5977], ["O", 0.532, 0.3202, 0.5725], ["Sc", 0.8716, 0.1127, 0.5974], ["Sc", 0.1314, 0.4041, 0.5779], ["O", 0.8841, 0.4772, 0.8101], ["O", 0.5153, 0.7951, 0.7643], ["O", 0.4572, 0.5611, 0.7172], ["O", 0.4417, 0.2289, 0.8397], ["O", 0.9938, 0.4977, 0.5432], ["Sc", 0.1559, 0.8069, 0.9293], ["Sc", 0.3668, 0.2497, 0.6119], ["O", 0.2024, 0.7629, 0.4995], ["O", 0.3725, 0.8936, 0.4656], ["O", 0.1181, 0.0962, 0.7232], ["O", 0.2795, 0.8661, 0.5909], ["Sc", 0.3847, 0.7067, 0.5988], ["Al", 0.1138, 0.6242, 0.5222], ["Sc", 0.5275, 0.2315, 0.7797], ["O", 0.7687, 0.9168, 0.8315], ["O", 0.9777, 0.1864, 0.6503], ["Sc", 0.5752, 0.6076, 0.772], ["O", 0.1944, 0.5379, 0.8045], ["O", 0.3255, 0.914, 0.7051], ["O", 0.9674, 0.6956, 0.7978], ["Al", 0.1158, 0.1481, 0.5182], ["O", 0.8446, 0.6974, 0.8811], ["O", 0.7615, 0.9908, 0.6392], ["Sc", 0.5834, 0.4204, 0.6953], ["Sc", 0.6228, 0.1667, 0.5404], ["Sc", 0.083, 0.6783, 0.6573], ["O", 0.9151, 0.4115, 0.7218], ["O", 0.0066, 0.4972, 0.6298], ["Sc", 0.3044, 0.4566, 0.685], ["O", 0.8526, 0.0062, 0.7191], ["O", 0.7458, 0.5008, 0.5566], ["O", 0.1719, 0.2345, 0.4762], ["O", 0.6257, 0.109, 0.9791], ["O", 0.9957, 0.2513, 0.946], ["Al", 0.6663, 0.4017, 0.5938], ["O", 0.7132, 0.6907, 0.8062], ["O", 0.28, 0.1191, 0.6531], ["Sc", 0.0323, 0.3564, 0.6727], ["O", 0.4716, 0.7943, 0.6472], ["O", 0.3846, 0.3365, 0.7502], ["O", 0.2364, 0.7249, 0.7477], ["O", 0.8898, 0.3935, 0.4602]]}, "definitions": "The barrier for holes is the channel's valence edge less the insulator's, and that for electrons is the insulator's conduction edge less the channel's. By our own rule, the glass's valence edge passes over one filled level for every 20 anions, which in oxides usually puts it 0.2 to 0.7 eV under the highest, and with nitrogen can put it further. Its conduction edge passes over up to as many empty levels that are spread over fewer than ten atoms.", "run_times": ["r²SCAN and HSE06 on the channel's crystal in our DFT code (8 atoms): 26 s on 16 vCPUs (Intel Xeon).", "melt, quench and vibrations of the glass with PET-MAD, 6 runs (105 atoms): 1,690 to 1,758 s each on 4 vCPUs (AMD EPYC).", "r²SCAN relaxation of the glass in our DFT code, 6 runs (105 atoms): 90 to 302 s each on 16 vCPUs (AMD EPYC, Intel Xeon).", "levels of the glass in our DFT code, once with HSE06 and twice with dielectric-dependent PBE0, 6 runs (105 atoms): 228 to 776 s each on 16 vCPUs (AMD EPYC, Intel Xeon).", "melt and quench of the insulator on the channel with PET-MAD, 10 runs (224 atoms): 594 to 1,615 s each on 16 vCPUs (AMD EPYC, Intel Xeon).", "r²SCAN relaxation of the stack in our DFT code, 10 runs (224 atoms): 100 to 568 s each on 16 vCPUs (AMD EPYC, Intel Xeon)."]}